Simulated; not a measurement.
{"material": "amorphous Si₈₀B₂₀ oxynitride with 50% N", "nominal_atomic_percent": {"B": 7.94, "N": 30.16, "O": 30.16, "Si": 31.75}, "how_its_cells_were_made": "The learned potential PET-MAD-S 1.6 cooled 6 melts of about 99 atoms (starting temperature 3900 to 4400 K) at 110 to 120 K/ps, with its pressure corrected to DFT's, to 45% of their starting temperature, and then to 300 K in a few ps. VASP, in r²SCAN+rVV10 without spin, then relaxed each glass's atoms and volume at 0 K. Springs kept the hot anions from pairing. So fast a quench leaves more disorder than a real glass has, and the composition may really crystallise or unmix.", "cell": "Number 3 of 6. One cell's values scatter about the glass's.", "atoms_in_the_cell": {"B": 8, "N": 30, "O": 31, "Si": 32}, "structure": {"method": "A learned potential's quench, last relaxed in r²SCAN+rVV10 by our DFT code.", "cubic_cell_side_angstrom": 10.724, "positions_angstrom": {"B": [[4.37, 0.92, 2.12], [9.21, 9.36, 5.11], [5.03, 7.54, 9.45], [9.48, 7.33, 9.58], [0.23, 10.01, 6.67], [1.09, 4.25, 1.35], [0.41, 5.79, 5.42], [1.91, 10.44, 0.76]], "N": [[7.51, 1.94, 8.7], [10.17, 5.94, 4.35], [5.92, 3.52, 10.43], [8.46, 9.96, 1.94], [9.6, 9.57, 6.45], [6.22, 8.39, 2.82], [3.09, 9.74, 0.25], [1.23, 9.56, 1.72], [5.19, 10.53, 1.74], [1.3, 9.11, 7.03], [9.59, 3.07, 10.18], [9.01, 0.08, 9.97], [9.49, 5.9, 9.29], [9.92, 8.26, 8.57], [5.21, 3.56, 7.89], [3.37, 7.89, 5.55], [8.23, 7.17, 2.89], [5.38, 10.24, 4.64], [7.13, 9.76, 7.49], [0.56, 4.1, 2.71], [5.51, 0.49, 9.77], [7.85, 9.33, 4.74], [5.2, 6.08, 9.62], [8.92, 7.92, 0.05], [9.13, 5.15, 1.39], [5.05, 6.12, 3.64], [3.63, 8.49, 2.78], [4.13, 1.88, 1.14], [0.75, 5.13, 0.22], [10.13, 8.91, 4.06]], "O": [[3.4, 2.32, 9.64], [8.11, 7.13, 7.26], [1.42, 2.41, 4.78], [3.25, 0.03, 6.02], [1.37, 4.84, 5.31], [6.97, 3.12, 5.82], [1.48, 7.03, 8.92], [2.56, 7.05, 0.54], [5.9, 7.92, 6.02], [2.62, 6.18, 3.27], [9.01, 4.66, 6.55], [4.51, 2.28, 5.33], [0.35, 6.61, 6.53], [3.68, 0.89, 3.34], [0.55, 0.55, 6.28], [4.23, 4.88, 1.33], [6.5, 5.95, 1.31], [10.69, 0.66, 3.64], [1.81, 9.62, 4.32], [8.57, 3.98, 3.89], [2.09, 3.42, 1.09], [4.35, 5.83, 6.97], [9.53, 2.28, 5.51], [10.56, 7.29, 2.07], [1.52, 0.99, 0.47], [3.22, 3.79, 3.56], [5.37, 8.48, 10.43], [2.95, 5.01, 9.22], [4.5, 8.04, 8.26], [5.73, 1.08, 7.05], [7.4, 4.79, 8.48]], "Si": [[6.48, 9.44, 5.77], [6.41, 6.74, 2.75], [4.19, 0.74, 4.9], [6.66, 3.45, 8.86], [3.65, 7.27, 3.95], [3.85, 5.1, 2.88], [8.85, 1.71, 9.75], [0.59, 9.92, 3.3], [9.91, 7.35, 3.57], [5.57, 2.61, 6.5], [8.86, 9.66, 0.41], [9.74, 4.74, 3.03], [2.64, 2.15, 0.36], [4.54, 7.42, 6.74], [4.37, 5.05, 8.4], [8.58, 5.64, 7.81], [9.85, 4.67, 10.54], [5.49, 5.12, 0.32], [2.62, 8.47, 1.36], [0.13, 1.49, 5.04], [1.95, 6.02, 10.09], [2.45, 9.35, 5.77], [1.67, 3.82, 4.06], [4.81, 9.99, 0.09], [4.9, 2.07, 10.35], [7.79, 8.97, 3.05], [0.62, 7.7, 7.73], [6.56, 0.48, 8.33], [8.5, 3.53, 5.47], [8.61, 8.72, 7.56], [9.11, 6.85, 1.38], [5.01, 9.5, 3.05]]}}, "density": {"method": "The volume that VASP's r²SCAN+rVV10 gave after the learned potential's quench.", "known_error": "It was 4% from the measured density (root mean square) in 45 oxide glasses and dense films.", "g_per_cm3": 2.56}, "thermal_conductivity": {"method": "Calculated by the harmonic theory of Allen and Feldman, in r²SCAN+rVV10 without spin, by our plane-wave PAW DFT code. That relaxed the cell's atoms again at its volume, to 0.003 eV/Å, and found its force constants by perturbation theory, at 500 eV and Γ. They were interpolated to 4×4×4 wavevectors, with the long-ranged forces of the Born charges. A mode's diffusivity sums its couplings to the others by the heat flux, and we gave that sum's delta function a Gaussian's standard deviation of 1.8 meV, which is four spacings of the lower half of the modes. The modes have Bose–Einstein statistics, and the structure is frozen at every temperature. Anharmonicity, the long free paths of sound waves, any electrons' heat and a film's interfaces are left out.", "known_error": "It usually reads low, and it failed its check on films. For about 55 bulk oxide glasses at room temperature, it gave a median 0.8 of the measured value, and 0.65 to 1.1 for eight in ten. About a quarter of those were measured as diffusivities, which we multiplied by our own heat capacities. For 19 oxide and nitride films the median was 0.8 too, but that range was 0.5 to 1.6, and it predicted the changes between one laboratory's films no better than assuming none. In–Zn and In–Ga–Zn oxides read 0.45 to 0.75, and no oxide of Hf or Zr could be checked. Other temperatures are nearly unchecked, and the cold values can be much lower still, as Si₃N₄'s was at 100 K.", "at_300_k_w_per_m_k": 0.99, "along_x_y_and_z_at_300_k_w_per_m_k": [0.822, 1.15, 1.0], "by_temperature_w_per_m_k": {"100 K": 0.4, "150 K": 0.612, "200 K": 0.773, "250 K": 0.896, "300 K": 0.99, "400 K": 1.12, "500 K": 1.2, "600 K": 1.26}}, "dielectric_response": {"method": "Perturbation theory in r²SCAN+rVV10 by our DFT code, on a shifted 2×2×2 mesh, with the ions' part from the harmonic modes at Γ. One soft mode can dominate that part in a cell.", "known_error": "These weren't themselves checked against measurements. In 356 oxide cells both constants were a median 2% above those of a method in VASP, whose static constant erred by about 25% against measured oxides. That one was 1.6 to 1.8 times too high for five of nine films with much La or Zr, and only 0.4 to 0.6 of the four highest measured constants, those of Nb₂O₅, SrTa₂O₆, LaLuO₃ and a bismuth borate.", "electronic_dielectric_constant": 3.02, "static_dielectric_constant": 5.69, "mean_born_charges_e": {"B": 2.08, "N": -2.13, "O": -1.8, "Si": 3.22}}, "run_times": ["r²SCAN+rVV10 relaxation, perturbation theory with a field and Allen–Feldman sums in our DFT code (101 atoms): 408 s on 16 vCPUs (AMD EPYC)."]}